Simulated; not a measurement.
{"formula": "CdBeO2", "space_group": "Pna2_1", "property": "orbital make-up of the electronic states", "method": {"name": "r²SCAN, with Löwdin's projections of the states", "program": "our DFT code", "known_error": "In our tests on 61 crystals, our DFT code and VASP agreed within 0.05 eV on a centre and 1 point on a share nine times in ten, but another choice of orbitals often changes a share by 10 to 60% of itself, and typically moves a centre by 0.1 eV, or by 0.3 for an early metal's d and 0.7 for a metal's p."}, "notes": ["Our DFT code projects the states on free atoms' orbitals, made orthogonal by Löwdin's method, and our own script averages over energy, so counts and shares are approximate.", "A shell's centre is the mean energy of the middle 80% of its filled states, over all its element's atoms, and its marks are the means around their 10% and 90% points. Its count includes its share of the bonds, so a formally empty shell has one too.", "What a shell has below the lowest energy that is counted, as in the 2s bands of N, O and F, is left out, so its count can be short.", "In our tests against measurement (in arXiv:1505.05245 and arXiv:2007.11150), r²SCAN put the d states of Zn and Cd 1.6 to 3.2 eV too high.", "Energies are from the valence-band top, and states are counted down to −12 eV, or −17 for Cd 4d. A shell may have gaps between its marks, so its centre is a mean and needn't be a level. Weight in a distant band can pull a mark far out, and the centre too.", "The shares of the highest filled and the lowest empty state are means over any states that are degenerate with them. Those within 0.3 eV can differ, since a flatter band nearby can outweigh that state.", "The remaining notes are on the crystal's structure and ground state.", "The gap of an oxide of Zn, Cd, In or tetravalent Sn in r²SCAN is often half the real one."], "caution": "Some of these results are doubtful; see the notes after them.", "structure": {"cell": {"a": 5.225, "b": 6.414, "c": 5.013}, "sites": [["Cd", "4a", 0.0908, 0.1221, 0], ["Be", "4a", 0.0632, 0.6252, 0.0069], ["O", "4a", 0.0272, 0.5759, 0.3282], ["O", "4a", 0.1252, 0.1712, 0.4382]], "relaxed_in": "r²SCAN", "starting_structure": "a calculated one from the Alexandria database"}, "values": {"filled_shells": {"Cd 4d": {"electrons_per_atom": 9.9, "centre_eV": -6.64, "lower_mark_eV": -7.2, "upper_mark_eV": -4.9}, "O 2p": {"electrons_per_atom": 5.1, "centre_eV": -2.19, "lower_mark_eV": -5.2, "upper_mark_eV": -0.4}}, "shares_within_0.3_eV_of_the_valence_band_top_percent": {"O 2p": 91, "Cd 4d": 7, "the rest": 3}, "shares_within_0.3_eV_of_the_conduction_band_bottom_percent": {"O 2p": 24, "the rest": 76}, "shares_of_the_highest_filled_state_percent": {"O 2p": 91, "Cd 4d": 7, "the rest": 2}, "shares_of_the_lowest_empty_state_percent": {"O 2p": 20, "the rest": 80}}, "ground_state": {"method": "r²SCAN", "program": "our DFT code", "energy_above_hull_meV_per_atom": 90, "magnetic_order": "none"}, "notes_on_the_results": {"notes": ["The rest of the states lies in shells that aren't named, such as most elements' outer s, or in no orbital, as between the atoms. At the conduction-band bottom it is so large that the named shells are a poor description. Most metals' empty p shells aren't projected on, so their neighbours' counts and shares take in part of that weight."]}, "run_times": {"this_property": ["Our DFT code, r²SCAN single point with density of states (16 atoms, 100 k-points, 1,089-point k-mesh for the density of states): 30 s on 16 vCPUs (AMD EPYC)."]}}